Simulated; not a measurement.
{"formula": "CuInTe2", "space_group": "I-42d", "property": "core-level binding energy in X-ray photoemission", "of": {"line": "In 3d5/2"}, "method": {"name": "HSE06 without the valence electrons' spin–orbit coupling, with a core electron taken out of one atom in a supercell of 64 atoms, and the valence electrons relaxed (ΔSCF)", "program": "dft", "known_error": "In our tests without moments, this calculation in HSE06 put 15 measured lines of elements past Ti too low by 0.4 to 2.8 eV, so only differences between one element's crystals should be set against measurements."}, "notes": ["The hole leaves the supercell charged. The DFT code adds 0.14 eV for its periodic images, with the electrons' permittivity of 11.4 to 11.9 that it gives in r²SCAN.", "Counted from the valence band's top, an energy tells as much of that top as of the atom's charge, and a spectrum that is counted from the Fermi level would lie higher.", "If the valence band's top is mainly of the p states of Te, spin–orbit coupling would raise it, and the energy with it, by tenths of an eV.", "The energies are the calculation's own, with no measured line to set their scale. In the supercell, the DFT code's search for a lower state of the electrons was off. Satellites, vibrations and surfaces are left out.", "The remaining notes are on the crystal's structure and ground state.", "The ground state's two gaps alone don't show whether spin–orbit coupling has inverted the bands.", "r²SCAN+rVV10 puts Cu's and Ag's filled d levels too high, so such a compound's gap is typically 0.6 to 1.1 eV too narrow, and can close.", "With spin–orbit coupling a gap in r²SCAN+rVV10 is usually too narrow, unless the bands are inverted, so it needn't be nearer the real one than the gap without."], "structure": {"cell": {"a": 6.197, "c": 12.416}, "sites": [["Cu", "4a", 0, 0, 0], ["In", "4b", 0, 0, 0.5], ["Te", "8d", 0.2157, 0.25, 0.125]], "relaxed_in": "r²SCAN+rVV10", "starting_structure": "a measured one from the Crystallography Open Database"}, "values": {"binding_energy_from_the_valence_band_top_eV": 441.95, "counted_from": "the valence band's top"}, "ground_state": {"method": "r²SCAN+rVV10", "program": "dft", "energy_above_hull_meV_per_atom": 0, "magnetic_order": "none"}, "notes_on_the_results": {"notes": ["The same calculation in plain r²SCAN gives 444.60 eV. Part of that difference is the core's own, and alike in all of the element's crystals."]}, "run_times": {"this_property": ["HSE06 single point (8 atoms, 72 k-points): 39 s on 16 vCPUs (AMD EPYC).", "r²SCAN DFPT permittivity and Born charges with their ground state (8 atoms, 147 k-points, 147-point k-mesh for the density and further k-points of its own for the field's response): 98 s on 16 vCPUs (AMD EPYC).", "pydefect, image-charge correction: 2 s on 4 vCPUs (AMD EPYC).", "HSE06 ΔSCF core-level binding energy from a ground state and a spin-polarised core-hole run (64 atoms, 9 k-points): 84 min on 32 vCPUs (Intel Xeon).", "r²SCAN+rVV10 single point (8 atoms, 72 k-points): 9 s on 4 vCPUs (AMD EPYC).", "r²SCAN single point (8 atoms, 72 k-points): 7 s on 4 vCPUs (AMD EPYC).", "r²SCAN ΔSCF core-level binding energy from a ground state and a spin-polarised core-hole run (64 atoms, 9 k-points): 3.6 min on 16 vCPUs (AMD EPYC).", "Together these used 47 vCPU-hours."]}}